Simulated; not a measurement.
{"formula": "Ni3Rh3Pt2", "space_group": "Pmmm", "property": "magnetocrystalline anisotropy and orbital moments", "method": {"name": "r²SCAN with spin–orbit coupling, in the projected form, by second variation, summed by tetrahedra", "program": "dft", "known_error": "On 20 ferromagnetic metals in our tests, given their measured structures and orders, it had the measured easy direction for 16 and the anisotropy constant within a factor of two for 10, but another order can reverse its sign. r²SCAN has no unique form for spins that can tilt. On 60 random magnets with small cells, in the DFT code but with smearing, older PAW data and coarser k-meshes, the spin–orbit part in its multicollinear form, which we trust less, differed from the projected form's by a median of 21%, and had the other sign for 6. In the projected form, second variation came within 10% of self-consistent runs for 56 of the 58 of those that had both."}, "notes": ["The anisotropy field is 2K/M, the magnetic hardness is √(K/μ₀M²), and the bound on the energy product is for a coercivity as large as that field.", "With so heavy an element, second variation can be a third off a self-consistent result.", "The anisotropy is for 0 K, and includes the dipolar energy. We haven't tested the orbital moments against measurements.", "An element's sites are numbered as they come in the structure.", "The remaining notes are on the crystal's structure and ground state.", "The magnetic orders were compared without spin–orbit coupling, which is strong on Rh, and can change which is lowest.", "r²SCAN can give a metal moments that are too large, or that the real one lacks, and can choose the wrong order."], "values": {"anisotropy_constant_MJ_per_m3": 5.37, "anisotropy_energy_meV_per_magnetic_atom": 0.59, "easy_axis": "a", "hard_axis": "b", "direction_is_clear_of_the_k_point_error": true, "anisotropy_field_T": 20, "magnetic_hardness_parameter": 3.91, "bound_on_the_energy_product_kJ_per_m3": 88, "spin_magnetisation_T": 0.66, "orbital_moments_μB": {"spins along a": {"Ni1": 0.062, "Ni2": 0.05, "Rh1": 0.063, "Rh2": 0.075, "Rh3": 0.071, "Pt": 0.068}, "spins along c": {"Ni1": 0.055, "Ni2": 0.026, "Rh1": 0.055, "Rh2": 0.082, "Rh3": 0.069, "Pt": 0.102}}}, "structure": {"cell": {"a": 3.689, "b": 3.761, "c": 7.602}, "sites": [["Ni", "1a", 0, 0, 0], ["Ni", "2r", 0, 0.5, 0.2487], ["Rh", "1c", 0, 0, 0.5], ["Rh", "1f", 0.5, 0.5, 0], ["Rh", "1h", 0.5, 0.5, 0.5], ["Pt", "2s", 0.5, 0, 0.2432]], "relaxed_in": "r²SCAN", "starting_structure": "a calculated one from the Alexandria database"}, "ground_state": {"method": "r²SCAN", "program": "dft", "energy_above_hull_meV_per_atom": 35, "magnetic_order": "ferromagnetic"}, "notes_on_the_results": {"notes": ["Spin–orbit coupling is added to the collinear state by second variation. In r²SCAN the spin moments within atomic spheres are Ni1 0.97, Ni2 1.01, Rh1 0.90, Rh2 0.85, Rh3 0.81, Pt 0.40 μB. The magnetic atoms are taken to be those of Ni1, Ni2, Rh1, Rh2 and Rh3.", "The easiest direction is a. Spins along c cost 0.59 meV per magnetic atom more, and along b, the hardest, 0.68. The barrier between the first two is K = 5.37 MJ/m³, to within about 0.45 from the k-points and how they are summed.", "In meV per magnetic atom, the energy along c less that along a is made of +0.49 from spin–orbit coupling in second variation with smearing, +0.10 from removing the smearing and +0.00 from the dipolar fields between the atoms (without a sample's shape). Half the change in each element's spin–orbit energy is Ni +0.09, Rh +0.06, Pt +0.22. That splits what two elements cause together equally between them, and would add up to the first part if second order were exact.", "Orbital moments are means over a site's atoms, projected on orthogonalised (Löwdin) atomic orbitals, in second variation, and positive where parallel to the atom's spin.", "The dipolar part is summed over the spin density of the run without spin–orbit coupling. It leaves out each atom's field on itself, taking an atom to be all the points that lie nearest to it.", "In its projected form, r²SCAN sees the spin density only along the direction that is being tested, so a tilt of the spins away from that direction has no exchange field.", "The finest k-mesh has 13,230 points. The directions' energies are summed on it by tetrahedra, which have no smearing but converge more slowly with the k-mesh. The density, the spin and orbital moments and the elements' shares have a Gaussian smearing of 0.1 eV. The PAW data and the cutoff, of 627 eV, are the defaults of the DFT code."]}, "run_times": {"this_property": ["r²SCAN single point (8 atoms, 490 k-points, spin-polarised): 38 s on 4 vCPUs (Intel Xeon).", "NumPy and SciPy, dipolar sum over the spin density: 4 s on 4 vCPUs (Intel Xeon).", "r²SCAN single point with force-theorem magnetic anisotropy, continued from the converged state, 2 runs (8 atoms, 490 k-points, spin-polarised): 6.6 min (3,920-point k-mesh for the non-self-consistent bands) and 16 min (13,230-point k-mesh for the non-self-consistent bands) on 4 vCPUs (Intel Xeon).", "Together these used 93 vCPU-minutes."]}}